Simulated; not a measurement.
{"series": "The ions of MoSClₙ, in the gas", "what_changes": "the number of Cl ligands, n", "about": "These values are gathered from the members' own records, and the series may have further members that aren't given here. A pair of members is compared in the methods that have both. The methods disagree on it if two put it in opposite orders, each by more than any stated margin, and it's otherwise too close to tell if one is within that margin. Signs are counted likewise. A percentage is null where the mean size is within the margin. Agreement between methods doesn't show that they're right.", "quantities": [{"quantity": "the vertical ionisation energy, in eV", "methods_and_checks": ["Single points in PySCF, in a triple-zeta basis with diffuse functions (quadruple zeta for CCSD(T)), on ωB97X-D3(BJ) structures, with a shared spin–orbit shift and, unless the value is vertical, zero-point energy. A member may never have been made. The check that follows covers only the members that are marked as within it. On 24 measured vertical ionisation energies of transition metals' compounds (d⁰ and d¹⁰ halides and oxides, metallocenes and two carbonyls), ωB97M-V is off by a mean of 0.22 eV (2.3%), which passes the limit of 5% that was set beforehand, as do its trends."], "members": [{"member": "MoS", "note": "In ωB97M-V, MoS⁺ at the neutral's structure is a mixture of spins (⟨S²⟩ is 4.12, against 3.75 for a pure quartet), and no energy is corrected for that.", "ωB97M-V": 7.39, "PBE0-D3(BJ)": 7.46, "r²SCAN-D4": 7.47, "B2GP-PLYP-D3(BJ)": 7.42, "CCSD(T)": 7.31}, {"member": "MoSCl", "note": "In the reference determinant of CCSD(T), MoSCl⁺ at the neutral's structure is a mixture of spins (⟨S²⟩ is 2.27, against 2.00 for a pure triplet), which makes CCSD(T) and B2GP-PLYP-D3(BJ) less sure.", "ωB97M-V": 8.57, "PBE0-D3(BJ)": 8.6, "r²SCAN-D4": 8.6, "B2GP-PLYP-D3(BJ)": 8.63, "CCSD(T)": 8.6}, {"member": "MoSCl2", "note": "In the reference determinant of B2GP-PLYP-D3(BJ), MoSCl2⁺ at the neutral's structure is a mixture of spins (⟨S²⟩ is 1.14, against 0.75 for a pure doublet), which makes B2GP-PLYP-D3(BJ) less sure. In the reference determinant of B2GP-PLYP-D3(BJ), MoSCl2 is a mixture of spins (⟨S²⟩ is 2.22, against 2.00 for a pure triplet), which makes B2GP-PLYP-D3(BJ) less sure.", "ωB97M-V": 9.08, "PBE0-D3(BJ)": 8.99, "r²SCAN-D4": 8.76, "B2GP-PLYP-D3(BJ)": 8.96, "CCSD(T)": 8.87}, {"member": "MoSCl3", "ωB97M-V": 8.6, "PBE0-D3(BJ)": 8.44, "r²SCAN-D4": 8.18, "B2GP-PLYP-D3(BJ)": 7.95, "CCSD(T)": 8.29}, {"member": "MoSCl4", "note": "In the reference determinant of B2GP-PLYP-D3(BJ), MoSCl4⁺ at the neutral's structure is a mixture of spins (⟨S²⟩ is 0.94, against 0.75 for a pure doublet), which makes B2GP-PLYP-D3(BJ) less sure.", "ωB97M-V": 10.76, "PBE0-D3(BJ)": 10.35, "r²SCAN-D4": 10.12, "B2GP-PLYP-D3(BJ)": 10.71, "CCSD(T)": 10.56}], "agreement": {"margin": 0.05, "all methods": {"on_each_member's_sign": {"agree": 5, "disagree": 0}, "on_each_pair's_order": {"agree": 9, "disagree": 0, "too_close_to_tell": 1}}, "PBE0-D3(BJ) against ωB97M-V": {"on_each_member's_sign": {"agree": 5, "disagree": 0}, "on_each_pair's_order": {"agree": 9, "disagree": 0, "too_close_to_tell": 1}, "mean_difference": -0.112, "mean_absolute_difference_as_percent_of_the_mean_size": 1.7, "mean_absolute_difference_in_changes_between_members_as_percent_of_their_mean_size": 15.9}, "r²SCAN-D4 against ωB97M-V": {"on_each_member's_sign": {"agree": 5, "disagree": 0}, "on_each_pair's_order": {"agree": 9, "disagree": 0, "too_close_to_tell": 1}, "mean_difference": -0.254, "mean_absolute_difference_as_percent_of_the_mean_size": 3.4, "mean_absolute_difference_in_changes_between_members_as_percent_of_their_mean_size": 26.1}, "B2GP-PLYP-D3(BJ) against ωB97M-V": {"on_each_member's_sign": {"agree": 5, "disagree": 0}, "on_each_pair's_order": {"agree": 9, "disagree": 0, "too_close_to_tell": 1}, "mean_difference": -0.146, "mean_absolute_difference_as_percent_of_the_mean_size": 2.0, "mean_absolute_difference_in_changes_between_members_as_percent_of_their_mean_size": 21.7}, "CCSD(T) against ωB97M-V": {"on_each_member's_sign": {"agree": 5, "disagree": 0}, "on_each_pair's_order": {"agree": 9, "disagree": 0, "too_close_to_tell": 1}, "mean_difference": -0.154, "mean_absolute_difference_as_percent_of_the_mean_size": 1.9, "mean_absolute_difference_in_changes_between_members_as_percent_of_their_mean_size": 11.2}}}, {"quantity": "the adiabatic ionisation energy, in eV", "methods_and_checks": ["Single points in PySCF, in a triple-zeta basis with diffuse functions (quadruple zeta for CCSD(T)), on ωB97X-D3(BJ) structures, with a shared spin–orbit shift and, unless the value is vertical, zero-point energy. A member may never have been made. Each ion has the lowest form that any start reached. Other isomers weren't searched for, and may lie lower. The check that follows covers only the members that are marked as within it. On 23 measured adiabatic ionisation energies of transition metals' compounds (small oxides, carbonyls, Cp compounds and three monofluorides), ωB97M-V is off by a mean of 0.22 eV (2.9%), which passes the limit of 5% that was set beforehand, as do its trends."], "members": [{"member": "MoS", "note": "In the reference determinant of CCSD(T), MoS⁺ is a mixture of spins (⟨S²⟩ is 4.11, against 3.75 for a pure quartet), which makes CCSD(T) and B2GP-PLYP-D3(BJ) less sure.", "ωB97M-V": 7.34, "PBE0-D3(BJ)": 7.44, "r²SCAN-D4": 7.46, "B2GP-PLYP-D3(BJ)": 7.32, "CCSD(T)": 7.26}, {"member": "MoSCl", "note": "In the reference determinant of CCSD(T), MoSCl⁺ is a mixture of spins (⟨S²⟩ is 2.18, against 2.00 for a pure triplet), which makes CCSD(T) and B2GP-PLYP-D3(BJ) less sure.", "ωB97M-V": 8.26, "PBE0-D3(BJ)": 8.28, "r²SCAN-D4": 8.25, "B2GP-PLYP-D3(BJ)": 8.21, "CCSD(T)": 8.27}, {"member": "MoSCl2", "note": "In the reference determinant of B2GP-PLYP-D3(BJ), MoSCl2 is a mixture of spins (⟨S²⟩ is 2.22, against 2.00 for a pure triplet), which makes B2GP-PLYP-D3(BJ) less sure. In the reference determinant of B2GP-PLYP-D3(BJ), MoSCl2⁺ is a mixture of spins (⟨S²⟩ is 1.01, against 0.75 for a pure doublet), which makes B2GP-PLYP-D3(BJ) less sure.", "ωB97M-V": 8.83, "PBE0-D3(BJ)": 8.74, "r²SCAN-D4": 8.56, "B2GP-PLYP-D3(BJ)": 8.6, "CCSD(T)": 8.68}, {"member": "MoSCl3", "ωB97M-V": 8.37, "PBE0-D3(BJ)": 8.23, "r²SCAN-D4": 8.05, "B2GP-PLYP-D3(BJ)": 7.86, "CCSD(T)": 8.16}, {"member": "MoSCl4", "note": "MoSCl4⁺ has 1 new S–Cl contact at a bonding distance (2.00 Å). So this value isn't comparable with an intact ion's. ωB97M-V is 0.38 eV from CCSD(T) for this value, so the main value is unsure.", "ωB97M-V": 8.9, "PBE0-D3(BJ)": 8.9, "r²SCAN-D4": 9.06, "B2GP-PLYP-D3(BJ)": 9.5, "CCSD(T)": 9.28}], "agreement": {"margin": 0.05, "all methods": {"on_each_member's_sign": {"agree": 5, "disagree": 0}, "on_each_pair's_order": {"agree": 9, "disagree": 1}}, "PBE0-D3(BJ) against ωB97M-V": {"on_each_member's_sign": {"agree": 5, "disagree": 0}, "on_each_pair's_order": {"agree": 9, "disagree": 0, "too_close_to_tell": 1}, "mean_difference": -0.022, "mean_absolute_difference_as_percent_of_the_mean_size": 0.8, "mean_absolute_difference_in_changes_between_members_as_percent_of_their_mean_size": 16.0}, "r²SCAN-D4 against ωB97M-V": {"on_each_member's_sign": {"agree": 5, "disagree": 0}, "on_each_pair's_order": {"agree": 9, "disagree": 1}, "mean_difference": -0.064, "mean_absolute_difference_as_percent_of_the_mean_size": 2.1, "mean_absolute_difference_in_changes_between_members_as_percent_of_their_mean_size": 36.6}, "B2GP-PLYP-D3(BJ) against ωB97M-V": {"on_each_member's_sign": {"agree": 5, "disagree": 0}, "on_each_pair's_order": {"agree": 9, "disagree": 1}, "mean_difference": -0.042, "mean_absolute_difference_as_percent_of_the_mean_size": 3.4, "mean_absolute_difference_in_changes_between_members_as_percent_of_their_mean_size": 65.9}, "CCSD(T) against ωB97M-V": {"on_each_member's_sign": {"agree": 5, "disagree": 0}, "on_each_pair's_order": {"agree": 9, "disagree": 1}, "mean_difference": -0.01, "mean_absolute_difference_as_percent_of_the_mean_size": 2.0, "mean_absolute_difference_in_changes_between_members_as_percent_of_their_mean_size": 36.3}}}, {"quantity": "the adiabatic electron affinity, in eV", "methods_and_checks": ["Single points in PySCF, in a triple-zeta basis with diffuse functions (quadruple zeta for CCSD(T)), on ωB97X-D3(BJ) structures, with a shared spin–orbit shift and, unless the value is vertical, zero-point energy. A member may never have been made. Each ion has the lowest form that any start reached. Other isomers weren't searched for, and may lie lower. The check that follows covers only the members that are marked as within it. On 36 measured adiabatic electron affinities of transition metals' compounds (mostly oxides and carbonyls, with only two halides), ωB97M-V is off by a mean of 0.20 eV (9.8%), which passes the limit of 12% that was set beforehand, as do its trends."], "members": [{"member": "MoS", "ωB97M-V": 1.55, "PBE0-D3(BJ)": 1.54, "r²SCAN-D4": 1.59, "B2GP-PLYP-D3(BJ)": 1.53, "CCSD(T)": 1.52}, {"member": "MoSCl", "ωB97M-V": 2.04, "PBE0-D3(BJ)": 2.01, "r²SCAN-D4": 1.96, "B2GP-PLYP-D3(BJ)": 1.91, "CCSD(T)": 1.92}, {"member": "MoSCl2", "note": "In the reference determinant of B2GP-PLYP-D3(BJ), MoSCl2 is a mixture of spins (⟨S²⟩ is 2.22, against 2.00 for a pure triplet), which makes B2GP-PLYP-D3(BJ) less sure.", "ωB97M-V": 2.57, "PBE0-D3(BJ)": 2.49, "r²SCAN-D4": 2.38, "B2GP-PLYP-D3(BJ)": 2.4, "CCSD(T)": 2.44}, {"member": "MoSCl3", "ωB97M-V": 3.27, "PBE0-D3(BJ)": 3.1, "r²SCAN-D4": 2.95, "B2GP-PLYP-D3(BJ)": 2.9, "CCSD(T)": 3.08}, {"member": "MoSCl4", "ωB97M-V": 4.29, "PBE0-D3(BJ)": 4.03, "r²SCAN-D4": 3.81, "B2GP-PLYP-D3(BJ)": 3.79, "CCSD(T)": 4.1}], "agreement": {"margin": 0.05, "all methods": {"on_each_member's_sign": {"agree": 5, "disagree": 0}, "on_each_pair's_order": {"agree": 10, "disagree": 0}}, "PBE0-D3(BJ) against ωB97M-V": {"on_each_member's_sign": {"agree": 5, "disagree": 0}, "on_each_pair's_order": {"agree": 10, "disagree": 0}, "mean_difference": -0.11, "mean_absolute_difference_as_percent_of_the_mean_size": 4.0, "mean_absolute_difference_in_changes_between_members_as_percent_of_their_mean_size": 9.5}, "r²SCAN-D4 against ωB97M-V": {"on_each_member's_sign": {"agree": 5, "disagree": 0}, "on_each_pair's_order": {"agree": 10, "disagree": 0}, "mean_difference": -0.206, "mean_absolute_difference_as_percent_of_the_mean_size": 8.1, "mean_absolute_difference_in_changes_between_members_as_percent_of_their_mean_size": 19.1}, "B2GP-PLYP-D3(BJ) against ωB97M-V": {"on_each_member's_sign": {"agree": 5, "disagree": 0}, "on_each_pair's_order": {"agree": 10, "disagree": 0}, "mean_difference": -0.238, "mean_absolute_difference_as_percent_of_the_mean_size": 8.7, "mean_absolute_difference_in_changes_between_members_as_percent_of_their_mean_size": 17.9}, "CCSD(T) against ωB97M-V": {"on_each_member's_sign": {"agree": 5, "disagree": 0}, "on_each_pair's_order": {"agree": 10, "disagree": 0}, "mean_difference": -0.132, "mean_absolute_difference_as_percent_of_the_mean_size": 4.8, "mean_absolute_difference_in_changes_between_members_as_percent_of_their_mean_size": 5.8}}}, {"quantity": "the peak of the total cross section for ionisation by electrons, in Å²", "methods_and_checks": ["The binary-encounter-Bethe (BEB) model, on PySCF's Hartree–Fock orbitals with its threshold moved to DFT's ionisation energy, or on G₀W₀'s levels from ωB97X-D3(BJ). Both have core potentials beyond Ne. On 1 measured peak cross section of a transition metal's compound, BEB on Hartree–Fock's levels is off by 0.30 Å² (2.0%), but that is too few to judge."], "members": [{"member": "MoS", "BEB on Hartree–Fock's levels": 9.75, "BEB on G₀W₀'s levels": 11.3}, {"member": "MoSCl", "BEB on Hartree–Fock's levels": 11.3, "BEB on G₀W₀'s levels": 12.9}, {"member": "MoSCl2", "note": "In the reference determinant of B2GP-PLYP-D3(BJ), MoSCl2 is a mixture of spins (⟨S²⟩ is 2.22, against 2.00 for a pure triplet), which makes B2GP-PLYP-D3(BJ) less sure.", "BEB on Hartree–Fock's levels": 13.5, "BEB on G₀W₀'s levels": 15.6}, {"member": "MoSCl3", "BEB on Hartree–Fock's levels": 15.9, "BEB on G₀W₀'s levels": 18.7}, {"member": "MoSCl4", "BEB on Hartree–Fock's levels": 19.4, "BEB on G₀W₀'s levels": 22.3}], "agreement": {"BEB on G₀W₀'s levels against BEB on Hartree–Fock's levels": {"on_each_member's_sign": {"agree": 5, "disagree": 0}, "on_each_pair's_order": {"agree": 10, "disagree": 0}, "mean_difference": 2.19, "mean_absolute_difference_as_percent_of_the_mean_size": 15.7, "mean_absolute_difference_in_changes_between_members_as_percent_of_their_mean_size": 16.3}}}, {"quantity": "the mean static electronic polarisability, in Å³", "methods_and_checks": ["ωB97M-V without its VV10 term, in PySCF, with all electrons in x2c-TZVPPall and diffuse functions. The polarisability is the electronic part alone, from the dipole in small static fields. The check that follows covers only the members that are marked as within it. On 16 measured polarisabilities (of hydrides, halides, three metallocenes and OsO4), ωB97M-V is off by a mean of 0.31 Å³ (3.6%), which passes the limit of 6% that was set beforehand, as do its trends."], "members": [{"member": "MoS", "ωB97M-V": 12.5}, {"member": "MoSCl", "ωB97M-V": 12.1}, {"member": "MoSCl2", "note": "In the reference determinant of B2GP-PLYP-D3(BJ), MoSCl2 is a mixture of spins (⟨S²⟩ is 2.22, against 2.00 for a pure triplet), which makes B2GP-PLYP-D3(BJ) less sure.", "ωB97M-V": 13.6}, {"member": "MoSCl3", "ωB97M-V": 16.1}, {"member": "MoSCl4", "ωB97M-V": 18.8}]}]}